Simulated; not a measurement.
{"formula": "Mg5Rh2AgIn2", "space_group": "P4/mbm", "property": "electric field gradients and quadrupole couplings", "method": {"name": "r²SCAN", "program": "dft", "known_error": "In our tests on 74 crystals, 83 quadrupole couplings of various elements lay typically 10% from the measured ones, and within 25% four times in five, though small ones can be far off."}, "notes": ["The gradients are for atoms at rest. Vzz is the tensor's principal value of largest size. A coupling is the size of eQVzz/h, for the isotope's tabulated quadrupole moment Q (Stone, IAEA, INDC(NDS)-0833, 2021). A site's number counts its element's sites in the structure's order.", "Spin–orbit coupling is left out, which can move the gradients at and beside In. In our tests it moved some heavy elements' by next to nothing, and Bi's in Bi₂Se₃ by over half."], "caution": "Some of these results are doubtful; see the notes after them.", "structure": {"cell": {"a": 9.579, "c": 4.108}, "sites": [["Mg", "2c", 0, 0.5, 0.5], ["Mg", "8j", 0.0791, 0.2049, 0.5], ["Rh", "4g", 0.3796, 0.8796, 0], ["Ag", "2a", 0, 0, 0], ["In", "4g", 0.1716, 0.6716, 0]], "relaxed_in": "r²SCAN", "starting_structure": "a calculated one from the Alexandria database"}, "values": {"sites": {"Mg1": {"Vzz_1e21_V_per_m2": 2.67, "asymmetry": 0.09, "isotope": "25Mg", "quadrupole_coupling_size_MHz": 12.8, "highest_NQR_line_MHz": 3.84}, "Mg2": {"Vzz_1e21_V_per_m2": 1.76, "asymmetry": 0.05, "isotope": "25Mg", "quadrupole_coupling_size_MHz": 8.46, "highest_NQR_line_MHz": 2.54}, "Rh": {"Vzz_1e21_V_per_m2": 2.14, "asymmetry": 0.09}, "Ag": {"Vzz_1e21_V_per_m2": -4.03, "asymmetry": 0.0}, "In": {"Vzz_1e21_V_per_m2": -18.4, "asymmetry": 0.16, "Vzz_axis": "at right angles to c (towards a neighbouring Rh)", "isotope": "115In", "quadrupole_coupling_size_MHz": 344, "highest_NQR_line_MHz": 57.1}}}, "ground_state": {"method": "r²SCAN", "program": "dft", "energy_above_hull_meV_per_atom": 81, "magnetic_order": "none"}, "notes_on_the_results": {"notes": ["By Löwdin's projections, In's p orbital along the axis of Vzz holds 1.06 electrons, and the two across it 0.96 each on average. These counts move charge from anions to cations, so they compare only between sites with like neighbours, and to about 0.03 electron. In our tests an imbalance of under 0.2 electron followed the gradient poorly.", "At Mg1, Mg2, Rh and Ag, a coarser mesh of k-points may change the gradient by up to a quarter, or by 0.04 × 10²¹ V/m² where it is small."]}, "run_times": {"this_property": ["r²SCAN single point with electric field gradients, 2 runs (20 atoms): 21 s (252 k-points) and 45 s (500 k-points) on 16 vCPUs (Intel Xeon).", "r²SCAN single point (20 atoms, 252 k-points): 26 s on 16 vCPUs (Intel Xeon).", "Together these used 25 vCPU-minutes."]}}